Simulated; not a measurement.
{"material": "amorphous Si₅₅Al₄₅ oxynitride with 46% N", "family": "silicate glasses and oxynitrides", "design": {"base": "Si", "second": "Al", "second_percent": 45, "third": null, "third_percent": 0, "fourth": null, "fourth_percent": 0, "nitrogen": 46}, "nominal_atomic_percent": {"Al": 18.42, "N": 27.17, "O": 31.9, "Si": 22.51}, "method": "One cell of this glass, which learned potentials quenched from the melt and DFT then relaxed. One cell's values scatter about the glass's. Springs kept the hot anions from pairing. So fast a quench leaves more disorder than a real glass has, and the composition may really crystallise or unmix. VASP then calculated the cells in r²SCAN+rVV10 at one k-point, without spin. A cell counts as relaxed if no force is over 0.15 eV/Å. A learned potential proposes how the ions follow a strain or a field, and directions in which it slides are pinned. That can leave one cell's modulus a fifth too high. The moduli are Voigt's averages, an upper bound. Neighbours are counted within 1.32 times the cation's usual distance to its three nearest anions, and their means are over the cations. The mean bond length averages each kind of bond's median. The formation energy is from the elements' crystals and molecules, whose runs had their own cutoff and k-meshes, with no correction. The electrons' responses are plain r²SCAN's. The spectrum is of independent electrons on a finer mesh, with the empty bands raised by HSE06's shift. Tauc's line is fitted where α is 30,000 to 200,000 per cm, and no gap is given where it ends well below the cells' lowest transitions. The index is at 633 nm, from ε∞ in a finite field, with that spectrum's dispersion.", "check_against_measurements": {"summary": "Against measurements on dense films and bulk glasses of oxides and oxynitrides, this method's mean error, and its root-mean-square error in a change, were: density 1% low and 5% (45 cases); Young's modulus 18% low and 21% (29 cases); index 1% high and 3% (34 cases); dielectric constant κ 3% low and 37% (76 cases); Tauc gap 13% low and 23% (31 cases, and 1 with no value). Over amorphous materials of all sorts, they were 1% high and 2% for 50 bond lengths, and 1% high and 13% for 53 coordination numbers. No formation energy or thermal conductivity was compared.", "properties": {"density": {"bar": "met", "least_change_taken_as_resolved": "12%"}, "Young's modulus": {"bar": "missed, with an error in a change of 21% (23% among films), against a bar of 11% and 64% for predicting no change", "least_change_taken_as_resolved": "26%"}, "refractive index": {"bar": "missed, with an error in a change of 4.1% among films, against a bar of 3.5% and 19% for predicting no change", "least_change_taken_as_resolved": "7%"}, "dielectric constant κ": {"bar": "missed, with an error in a change of 37% (45% among films), against a bar of 15% and 90% for predicting no change", "least_change_taken_as_resolved": "45%"}, "Tauc gap": {"bar": "missed, with an error in a change of 23%, against a bar of 9% and 39% for predicting no change", "least_change_taken_as_resolved": "26%"}, "mean bond length": {"bar": "missed, with an error in a change of 2.7% among films, against a bar of 2% and 22% for predicting no change", "least_change_taken_as_resolved": "4%"}, "mean coordination number": {"bar": "missed, with an error in a change of 13% (15% among films), against a bar of 10% and 69% for predicting no change", "least_change_taken_as_resolved": "17%"}}}, "atoms_in_the_cell": {"Al": 19, "N": 27, "O": 32, "Si": 22}, "density_g_per_cm3": 2.9, "youngs_modulus_gpa": 168.678, "mean_coordination": 4.146, "mean_bond_length_angstrom": 1.769, "formation_energy_ev_per_atom": -2.14, "bulk_modulus_gpa": 119.58, "shear_modulus_gpa": 66.676, "failures": [], "structure_from_the_learned_potential": {"cubic_cell_side_angstrom": 10.511, "positions_angstrom": {"Al": [[0.535, 1.902, 2.176], [6.474, 3.666, 3.538], [9.975, 8.858, 10.364], [1.801, 2.913, 5.281], [2.436, 4.951, 0.783], [6.673, 1.356, 0.513], [5.466, 8.663, 1.329], [10.191, 8.582, 5.738], [4.834, 7.991, 4.523], [9.381, 1.174, 6.719], [7.855, 6.976, 4.692], [9.153, 10.186, 4.097], [4.902, 3.573, 6.038], [5.89, 0.161, 3.011], [1.792, 7.399, 3.684], [8.635, 3.815, 1.402], [2.005, 9.846, 9.021], [6.347, 5.25, 8.015], [3.046, 1.941, 7.62]], "N": [[9.587, 7.502, 9.219], [7.452, 0.487, 4.198], [9.696, 0.952, 2.911], [10.087, 4.647, 8.504], [7.229, 3.624, 8.232], [3.484, 9.189, 5.146], [8.982, 10.299, 9.534], [9.293, 2.951, 6.236], [3.947, 8.082, 0.356], [8.346, 2.214, 0.531], [7.695, 0.621, 6.941], [6.296, 7.122, 0.71], [4.644, 2.731, 7.668], [4.207, 0.846, 3.517], [2.476, 1.045, 9.062], [6.411, 0.926, 9.241], [6.674, 4.433, 1.721], [1.928, 3.668, 9.973], [9.284, 8.389, 4.162], [8.395, 3.395, 3.482], [6.219, 2.735, 5.157], [4.975, 6.075, 8.925], [8.68, 5.395, 0.435], [2.406, 4.737, 2.673], [1.286, 9.114, 10.409], [8.027, 6.552, 2.868], [0.314, 6.405, 3.107]], "O": [[9.591, 2.027, 8.469], [5.275, 0.326, 5.919], [8.908, 7.891, 6.633], [2.806, 1.361, 5.894], [1.768, 9.327, 7.406], [3.517, 7.393, 7.003], [0.053, 3.7, 1.96], [2.374, 5.388, 7.949], [2.321, 1.603, 1.343], [3.426, 6.677, 4.201], [1.609, 3.095, 7.205], [2.161, 8.4, 2.361], [10.123, 10.412, 5.707], [6.633, 1.877, 2.378], [6.115, 10.316, 1.243], [5.02, 5.237, 6.684], [5.393, 8.885, 3.095], [7.134, 8.802, 8.374], [5.169, 4.85, 3.822], [9.557, 8.391, 1.464], [7.808, 6.179, 8.297], [0.403, 4.069, 4.551], [1.861, 2.167, 3.564], [3.243, 3.988, 5.143], [4.305, 3.012, 2.036], [8.551, 5.42, 5.339], [0.32, 1.558, 0.254], [4.251, 5.204, 0.698], [1.798, 6.489, 0.408], [6.279, 7.409, 5.236], [1.27, 7.821, 5.432], [5.502, 2.88, 10.324]], "Si": [[4.853, 6.705, 10.457], [9.178, 4.007, 4.926], [8.335, 7.751, 8.116], [3.869, 0.306, 5.091], [9.35, 1.363, 10.023], [6.674, 1.147, 5.66], [9.477, 7.43, 2.735], [3.595, 5.059, 3.862], [3.869, 5.987, 7.678], [1.876, 1.992, 10.276], [7.5, 10.404, 8.497], [5.973, 2.468, 8.679], [0.742, 4.806, 3.022], [3.281, 1.914, 2.675], [1.31, 4.246, 8.435], [8.186, 1.712, 3.116], [2.551, 8.467, 6.31], [2.256, 8.037, 0.773], [7.368, 6.041, 1.425], [5.243, 3.915, 1.038], [9.232, 5.87, 9.453], [8.919, 3.473, 7.846]]}}, "structure_relaxed_by_dft": {"cubic_cell_side_angstrom": 10.499, "positions_angstrom": {"Al": [[0.539, 1.884, 2.172], [6.478, 3.665, 3.532], [9.956, 8.851, 10.358], [1.783, 2.908, 5.28], [2.43, 4.952, 0.777], [6.654, 1.367, 0.508], [5.455, 8.659, 1.328], [10.184, 8.566, 5.752], [4.83, 7.978, 4.522], [9.378, 1.17, 6.724], [7.86, 6.983, 4.722], [9.153, 10.167, 4.096], [4.896, 3.571, 6.022], [5.887, 0.169, 3.005], [1.781, 7.386, 3.686], [8.625, 3.807, 1.395], [2.007, 9.832, 9.022], [6.338, 5.241, 7.993], [3.039, 1.944, 7.608]], "N": [[9.573, 7.499, 9.205], [7.45, 0.477, 4.186], [9.687, 0.942, 2.911], [10.078, 4.649, 8.489], [7.223, 3.621, 8.216], [3.468, 9.176, 5.13], [8.973, 10.287, 9.504], [9.29, 2.943, 6.225], [3.939, 8.084, 0.354], [8.337, 2.203, 0.527], [7.685, 0.619, 6.93], [6.291, 7.119, 0.714], [4.634, 2.744, 7.659], [4.198, 0.844, 3.508], [2.489, 1.04, 9.054], [6.392, 0.925, 9.226], [6.678, 4.432, 1.71], [1.926, 3.669, 9.959], [9.291, 8.372, 4.168], [8.392, 3.391, 3.471], [6.214, 2.731, 5.145], [4.973, 6.064, 8.913], [8.69, 5.399, 0.45], [2.405, 4.72, 2.666], [1.275, 9.117, 10.414], [8.005, 6.553, 2.889], [0.315, 6.388, 3.09]], "O": [[9.585, 2.028, 8.454], [5.267, 0.324, 5.904], [8.876, 7.872, 6.619], [2.797, 1.358, 5.886], [1.764, 9.311, 7.406], [3.527, 7.393, 6.994], [0.055, 3.681, 1.951], [2.368, 5.392, 7.927], [2.318, 1.604, 1.342], [3.421, 6.666, 4.199], [1.604, 3.093, 7.195], [2.16, 8.395, 2.37], [10.115, 10.392, 5.718], [6.624, 1.882, 2.376], [6.098, 10.313, 1.236], [5.019, 5.231, 6.666], [5.394, 8.875, 3.096], [7.112, 8.788, 8.373], [5.161, 4.836, 3.799], [9.525, 8.383, 1.467], [7.792, 6.167, 8.298], [0.403, 4.06, 4.545], [1.85, 2.156, 3.568], [3.233, 3.982, 5.139], [4.294, 3.005, 2.015], [8.548, 5.416, 5.349], [0.324, 1.551, 0.246], [4.249, 5.208, 0.7], [1.795, 6.49, 0.398], [6.271, 7.405, 5.256], [1.268, 7.797, 5.433], [5.505, 2.876, 10.315]], "Si": [[4.85, 6.706, 10.442], [9.165, 4.0, 4.919], [8.315, 7.739, 8.111], [3.859, 0.303, 5.081], [9.343, 1.36, 10.002], [6.671, 1.143, 5.647], [9.461, 7.417, 2.739], [3.589, 5.047, 3.858], [3.87, 5.982, 7.665], [1.879, 1.991, 10.26], [7.481, 10.391, 8.482], [5.961, 2.466, 8.662], [0.738, 4.79, 3.013], [3.273, 1.918, 2.673], [1.31, 4.247, 8.423], [8.185, 1.706, 3.105], [2.548, 8.455, 6.303], [2.248, 8.039, 0.775], [7.368, 6.045, 1.437], [5.243, 3.917, 1.04], [9.229, 5.869, 9.45], [8.911, 3.48, 7.827]]}}, "run_times": ["melt and quench on the learned potential PET-MAD-S 1.6 (with VASP's single points, to correct its pressure), 6 runs (100 to 105 atoms): 5,376 to 6,246 s each on 4 vCPUs (AMD EPYC).", "r²SCAN+rVV10 relaxation in VASP, 6 runs (100 to 105 atoms): 241 to 412 s each on 16 vCPUs (AMD EPYC, Intel Xeon).", "r²SCAN response to a field in VASP, 4 runs (100 to 105 atoms): 430 to 1,194 s each on 16 vCPUs (AMD EPYC, Intel Xeon).", "r²SCAN+rVV10 force constants in VASP, 4 runs (100 to 105 atoms): 381 to 483 s each on 16 vCPUs (AMD EPYC, Intel Xeon).", "r²SCAN+rVV10 elastic constants in VASP, 6 runs (100 to 105 atoms): 684 to 1,093 s each on 16 vCPUs (AMD EPYC).", "HSE06 levels in VASP, 4 runs (100 to 105 atoms): 106 to 130 s each on 16 vCPUs (AMD EPYC, Intel Xeon).", "r²SCAN optical spectrum in VASP, 4 runs (100 to 105 atoms): 432 to 658 s each on 16 vCPUs (AMD EPYC, Intel Xeon)."]}